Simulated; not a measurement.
{"formula": "SrIrZn2", "space_group": "R3m", "property": "relaxed structure and formation energy", "method": {"name": "r²SCAN", "program": "our DFT code", "known_error": "On alloys and other crystals with few anions or none in our tests, it missed measured formation enthalpies by 0.05 eV per atom and volumes by 1.5% on average. Its competing phases and elements may have used any of our builds. Put on one zero, their energies agreed within 0.13 meV per atom in nine of ten, but about one magnetic run in fifty ended in another state."}, "notes": ["A learned potential took the relaxation's first steps, and DFT finished it. No distortion of lower symmetry was looked for, except any that an order of spins or orbitals brings, so the crystal may be unstable against one.", "The values with spin–orbit coupling rest on a further run, with no atom moved. All the others leave it out. In our tests on six compounds, our DFT code and VASP differed by 0.01 eV per atom on average in the coupling's effect on the formation energy.", "The hull is built from a list of measured and predicted phases of these elements, in the same method. Most of those were relaxed by a learned potential and then loosely by DFT, which in a few left the potential's cell as it was.", "In our tests the cohesive energies of 22 transition metals missed by 0.4 eV per atom on average, and a compound carries its elements' errors in proportion.", "The states at the Fermi level are averaged over about 0.1 eV.", "A label such as Zn1 counts that element's sites, in the structure's order.", "The formation energy is relative to fcc Sr (ferromagnetic in r²SCAN, unlike the real metal; the moments lower that metal by about 8 meV per Sr atom), fcc Ir and hcp Zn."], "values": {"formation_energy_eV_per_atom": -0.347, "energy_above_hull_meV_per_atom": 30, "cohesive_energy_eV_per_atom": 3.31, "band_gap_eV": 0.0, "states_at_fermi_level_per_eV_per_atom": 0.46, "unenhanced_sommerfeld_coefficient_mJ_per_K2_per_mol_of_atoms": 1.08, "density_g_per_cm3": 7.72, "volume_Å3_per_atom": 22.09, "magnetic_order": "none", "formation_energy_with_spin_orbit_eV_per_atom": -0.332, "band_gap_with_spin_orbit_eV": 0.0, "states_at_fermi_level_with_spin_orbit_per_eV_per_atom": 0.52, "dimensions_of_bonding": 3, "is_polar": true, "nearest_neighbours_Å": {"Ir–Zn": 2.51, "Zn–Zn": 2.6, "Sr–Zn": 3.02}, "neighbours": {"Sr": "7 Zn (1 at 3.02, 3 at 3.44 and 3 at 3.45 Å) and 4 Ir (1 at 3.07 and 3 at 3.42 Å)", "Ir": "6 Zn (3 at 2.51 and 3 at 2.61 Å) and 4 Sr (1 at 3.07 and 3 at 3.42 Å)", "Zn1": "3 Ir at 2.51 Å, 3 Zn at 2.60 Å and 3 Sr at 3.44 Å", "Zn2": "3 Zn at 2.60 Å, 3 Ir at 2.61 Å and 4 Sr (1 at 3.02 and 3 at 3.45 Å)"}, "lowest_mixture_of_other_formulas": [{"formula": "SrIrZn3", "space_group": "P4/nmm", "share_of_atoms": 0.781, "formation_energy_eV_per_atom": -0.379, "structure_is_from": "OQMD"}, {"formula": "Sr3Ir3Zn", "space_group": "Cmcm", "share_of_atoms": 0.219, "formation_energy_eV_per_atom": -0.37, "structure_is_from": "Alexandria"}], "energy_above_that_mixture_meV_per_atom": 30}, "structure": {"cell": {"a": 4.355, "c": 16.134}, "sites": [["Sr", "3a", 0, 0, 0], ["Ir", "3a", 0, 0, 0.1901], ["Zn", "3a", 0, 0, 0.5215], ["Zn", "3a", 0, 0, 0.8128]], "relaxed_in": "r²SCAN", "before_relaxation": {"source": "a calculated one from the Alexandria database", "space_group": "R3m", "cell": {"a": 4.4, "c": 16.235}, "sites": [["Sr", "3a", 0, 0, 0], ["Ir", "3a", 0, 0, 0.1917], ["Zn", "3a", 0, 0, 0.5238], ["Zn", "3a", 0, 0, 0.81]]}}, "notes_on_the_results": {"notes": ["Another structure of this formula, one from Alexandria in space group Cmcm, lies 4 meV per atom below the crystal, which counts as a tie, and its volume is about 4% smaller.", "No lower state came from starting with parallel or opposed spins."]}, "run_times": {"relaxation_and_ground_state": ["The learned potential PET-MAD, first guess at the structure, which DFT may not use (4 atoms): 8 s on 4 vCPUs (Intel Xeon).", "Our DFT code, r²SCAN single point, 7 runs: from 4 s (4 atoms, 108 k-points, spin-polarised) to 12 s (8 atoms, 256 k-points, spin-polarised, light settings) on 4 vCPUs, summing to 51 s.", "Our DFT code, r²SCAN single point, 2 runs (8 atoms, spin-polarised, light settings): 10 s (216 k-points) and 11 s (256 k-points) on 16 vCPUs (Intel Xeon).", "Our DFT code, r²SCAN relaxation (4 atoms, 500 k-points, 5 steps): 7 s on 4 vCPUs (AMD EPYC).", "Our DFT code, r²SCAN relaxation (4 atoms, 2,560 k-points, 5 steps): 13 s on 16 vCPUs (Intel Xeon).", "Our DFT code, r²SCAN single point with band energies (4 atoms, 675 k-points, bands at 264 k-points): 12 s on 4 vCPUs (AMD EPYC).", "Our DFT code, r²SCAN single point with density of states (4 atoms, 2,000 k-points): 13 s on 4 vCPUs (AMD EPYC).", "Our DFT code, r²SCAN+SOC single point with density of states (4 atoms, 2,000 k-points): 28 s on 16 vCPUs (Intel Xeon).", "Together these used 23 vCPU-minutes."]}}